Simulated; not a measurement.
{"material": "amorphous Mg₀.₉Hf₀.₁O₁.₁ on GaN", "family": "amorphous insulators on GaN and silicon carbide", "design": {"channel": "GaN", "host": "Mg", "guest": "Hf", "share": 0.1, "nitrogen": 0}, "what": "one cell of amorphous Mg₀.₉Hf₀.₁O₁.₁", "formula": "Hf6Mg54O66", "method": "Quenched from the melt with the learned potential PET-MAD, which also gave the vibrations, and relaxed with its cell in r²SCAN (our DFT code). The gap with vibrations is from one snapshot, so its difference from the gap at rest is noisy. A gap is at Γ. It passes over one filled level for every 20 anions, and up to as many empty ones that are spread over fewer than ten atoms. The optical permittivity is from r²SCAN in VASP.", "check_against_measurements": {"summary": "Barriers for holes were compared with 18 photoemission values from three groups, mostly of simple oxides on GaN. A change of insulator within one group's values was 0.63 eV off, against 1.03 eV for predicting no change, but among the metal oxides alone it was hardly better than predicting no change. Barriers for electrons failed the same check (1.6 eV off, no better than no change), and oxynitrides, the interface's own dipole and the other properties are unchecked.", "properties": {"barrier for holes": {"bar": "missed, with an error in a change of 0.63 eV, where 0.5 was allowed and predicting no change gives 1.03", "least_change_taken_as_resolved": "0.65 eV"}}, "failed": {"barrier for electrons": "an error in a change of 1.63 eV, against a bar of 0.50 and 1.60 for predicting no change"}}, "known_limit": "Against 12 measured cases on GaN and SiC, ten of this method's conduction edges were within about 0.8 eV, as often high as low. MgO's was about 3 eV too low, and that of an oxide of Al and Ti 1.5 eV too high. So a change in the barrier for electrons between insulators was no better than predicting none.", "caveats": ["By our own rule, a cell is partly crystallised if its cations' strongest Bragg peak is over half a perfect crystal's. Glassy ones have 0.15 to 0.4 of it, and some lie between.", "The hybrid's gaps of these glasses can miss those of real films by about 2 eV either way. Silica's is 9.9 eV against a measured 8.9 (Afanas'ev and Stesmans, 2000), and MgO's barriers on GaN are 2.3 eV for holes and 0.1 for electrons, against a measured 1.2 and 2.8 (Supardan and colleagues, 2019)."], "quench_ps": 13.8, "partly_crystallised": false, "density_g_cm3": 3.86, "optical_permittivity_zz": 3.04, "gap_ev": {"r2scan": 3.611, "hse06": 4.562, "dielectric_dependent_pbe0": 6.04, "dielectric_dependent_pbe0_with_vibrations": 5.841}, "cations": {"Hf": {"anions_around": 5.667, "median_bond_angstrom": 2.078}, "Mg": {"anions_around": 4.611, "median_bond_angstrom": 2.02}}, "largest_force_left_ev_angstrom": 0.045, "structure_from_learned_potential": {"lattice_angstrom": [[11.407, 0.0, 0.0], [0.0, 11.407, 0.0], [0.0, 0.0, 11.407]], "sites_fractional": [["O", 0.1165, 0.1905, 0.487], ["Mg", 0.3582, 0.5315, 0.6943], ["O", 0.9134, 0.9184, 0.8957], ["Mg", 0.3517, 0.8088, 0.0381], ["O", 0.3484, 0.7341, 0.6235], ["O", 0.8334, 0.051, 0.1168], ["O", 0.0033, 0.7139, 0.9596], ["O", 0.7551, 0.3551, 0.7292], ["Mg", 0.8519, 0.9848, 0.7501], ["Mg", 0.3955, 0.0548, 0.0367], ["O", 0.0582, 0.3326, 0.6895], ["O", 0.9368, 0.1453, 0.8059], ["O", 0.3338, 0.9413, 0.1599], ["O", 0.5132, 0.5319, 0.7946], ["Mg", 0.7652, 0.0899, 0.3784], ["O", 0.7656, 0.4505, 0.3857], ["Mg", 0.8809, 0.7904, 0.2834], ["O", 0.4351, 0.0634, 0.3538], ["Mg", 0.262, 0.1194, 0.5584], ["Mg", 0.1719, 0.1947, 0.1031], ["Hf", 0.8098, 0.2362, 0.1497], ["Mg", 0.7131, 0.2351, 0.6087], ["Mg", 0.3554, 0.789, 0.7837], ["Mg", 0.4433, 0.3809, 0.4765], ["Mg", 0.6418, 0.7075, 0.1319], ["Mg", 0.4592, 0.8986, 0.2782], ["O", 0.3807, 0.7671, 0.3669], ["Mg", 0.8974, 0.3475, 0.3906], ["Mg", 0.344, 0.3062, 0.9477], ["Mg", 0.9461, 0.5809, 0.8642], ["O", 0.7856, 0.8663, 0.6474], ["O", 0.2349, 0.964, 0.4841], ["O", 0.017, 0.6375, 0.3015], ["O", 0.3995, 0.4335, 0.0521], ["Mg", 0.321, 0.6276, 0.4734], ["O", 0.0533, 0.4231, 0.4247], ["O", 0.1653, 0.2963, 0.9505], ["O", 0.6721, 0.0922, 0.5224], ["O", 0.4316, 0.181, 0.8558], ["Mg", 0.4096, 0.2724, 0.7011], ["Mg", 0.1727, 0.6295, 0.9589], ["O", 0.8293, 0.685, 0.1457], ["O", 0.6692, 0.1488, 0.2391], ["O", 0.2932, 0.5283, 0.3072], ["Mg", 0.2676, 0.0243, 0.326], ["Mg", 0.9028, 0.4043, 0.6476], ["Mg", 0.6086, 0.4513, 0.6724], ["Mg", 0.1567, 0.9324, 0.1378], ["O", 0.4826, 0.3401, 0.3129], ["Mg", 0.8933, 0.8727, 0.5142], ["O", 0.458, 0.6935, 0.0979], ["O", 0.6741, 0.6104, 0.6374], ["O", 0.6816, 0.8361, 0.0046], ["Mg", 0.6507, 0.6436, 0.8174], ["O", 0.5959, 0.6135, 0.2875], ["Mg", 0.6402, 0.9468, 0.6144], ["O", 0.3229, 0.2823, 0.5478], ["O", 0.1861, 0.7967, 0.033], ["Mg", 0.6216, 0.4415, 0.2891], ["Mg", 0.0006, 0.6211, 0.4723], ["O", 0.8135, 0.677, 0.832], ["Mg", 0.5261, 0.6952, 0.6114], ["Mg", 0.5063, 0.1294, 0.5022], ["Mg", 0.4248, 0.6398, 0.2595], ["O", 0.3915, 0.9261, 0.9003], ["O", 0.2122, 0.5415, 0.5816], ["Mg", 0.1068, 0.1619, 0.8607], ["O", 0.1084, 0.5665, 0.8122], ["Hf", 0.0812, 0.8645, 0.9059], ["O", 0.976, 0.9978, 0.6148], ["O", 0.4592, 0.5349, 0.5472], ["O", 0.9025, 0.1924, 0.3064], ["O", 0.5633, 0.0417, 0.0221], ["O", 0.6197, 0.8596, 0.2399], ["O", 0.1857, 0.1063, 0.7184], ["Mg", 0.7324, 0.4413, 0.9972], ["O", 0.9025, 0.5606, 0.5973], ["O", 0.7237, 0.2591, 0.9762], ["O", 0.9621, 0.2245, 0.0495], ["Mg", 0.8499, 0.2865, 0.8628], ["Mg", 0.1568, 0.4053, 0.8072], ["Mg", 0.8334, 0.5307, 0.2323], ["O", 0.8765, 0.2571, 0.5473], ["Hf", 0.1158, 0.4897, 0.2682], ["O", 0.8984, 0.4362, 0.9339], ["O", 0.8615, 0.9488, 0.3647], ["O", 0.4188, 0.0451, 0.6247], ["O", 0.1127, 0.5428, 0.0938], ["Mg", 0.3842, 0.8747, 0.5152], ["Mg", 0.7588, 0.5734, 0.4946], ["Hf", 0.0112, 0.1679, 0.6218], ["O", 0.5575, 0.8358, 0.5149], ["Mg", 0.6796, 0.9846, 0.1394], ["Hf", 0.4609, 0.5654, 0.9658], ["Mg", 0.1397, 0.6686, 0.674], ["Mg", 0.1239, 0.9057, 0.6022], ["O", 0.1173, 0.0304, 0.98], ["O", 0.727, 0.4007, 0.1607], ["O", 0.6673, 0.0321, 0.7923], ["Mg", 0.8374, 0.7711, 0.9756], ["Mg", 0.0225, 0.3891, 0.0487], ["Mg", 0.9552, 0.0192, 0.2414], ["O", 0.1776, 0.3235, 0.222], ["Mg", 0.0804, 0.2222, 0.3245], ["O", 0.9538, 0.4076, 0.213], ["O", 0.8086, 0.7218, 0.4276], ["Mg", 0.4994, 0.1823, 0.2402], ["Mg", 0.3447, 0.0497, 0.7784], ["O", 0.1728, 0.8335, 0.7609], ["Hf", 0.5831, 0.9136, 0.8905], ["Mg", 0.6017, 0.1662, 0.9053], ["O", 0.3581, 0.2025, 0.1117], ["O", 0.3236, 0.3919, 0.7889], ["Mg", 0.9299, 0.0675, 0.9821], ["Mg", 0.0222, 0.698, 0.1326], ["O", 0.0363, 0.7622, 0.5641], ["O", 0.5513, 0.2993, 0.5974], ["Mg", 0.1694, 0.3753, 0.5455], ["Mg", 0.6419, 0.7646, 0.3812], ["Mg", 0.3456, 0.3722, 0.2065], ["O", 0.3306, 0.6654, 0.8986], ["O", 0.5425, 0.782, 0.7804], ["O", 0.6359, 0.5812, 0.9868], ["Mg", 0.8254, 0.7027, 0.667], ["O", 0.129, 0.0785, 0.2357], ["O", 0.0061, 0.8644, 0.1803]]}, "structure_after_r2scan": {"lattice_angstrom": [[11.452, -0.016, -0.045], [-0.016, 11.407, 0.112], [-0.045, 0.112, 11.327]], "sites_fractional": [["O", 0.1158, 0.1772, 0.4871], ["Mg", 0.3672, 0.5453, 0.7158], ["O", 0.9157, 0.9178, 0.8946], ["Mg", 0.3555, 0.819, 0.0471], ["O", 0.3418, 0.7255, 0.6302], ["O", 0.8345, 0.0511, 0.1163], ["O", 0.0072, 0.7151, 0.9589], ["O", 0.7529, 0.3496, 0.7325], ["Mg", 0.849, 0.9837, 0.7483], ["Mg", 0.3994, 0.059, 0.0363], ["O", 0.0602, 0.3321, 0.6893], ["O", 0.9362, 0.1448, 0.8048], ["O", 0.335, 0.9464, 0.1638], ["O", 0.5237, 0.5248, 0.8015], ["Mg", 0.7642, 0.0887, 0.378], ["O", 0.7663, 0.4481, 0.3832], ["Mg", 0.8856, 0.7868, 0.2876], ["O", 0.4321, 0.0667, 0.3586], ["Mg", 0.261, 0.1163, 0.5602], ["Mg", 0.1795, 0.1938, 0.1045], ["Hf", 0.8098, 0.2382, 0.1477], ["Mg", 0.7111, 0.2295, 0.6129], ["Mg", 0.3577, 0.7935, 0.786], ["Mg", 0.4404, 0.3828, 0.4762], ["Mg", 0.6444, 0.7101, 0.1329], ["Mg", 0.459, 0.902, 0.2877], ["O", 0.3738, 0.7656, 0.3675], ["Mg", 0.8945, 0.3421, 0.3931], ["Mg", 0.3449, 0.31, 0.9479], ["Mg", 0.9517, 0.5846, 0.8604], ["O", 0.7804, 0.8646, 0.648], ["O", 0.2326, 0.96, 0.4864], ["O", 0.0165, 0.6293, 0.3075], ["O", 0.4038, 0.4348, 0.0523], ["Mg", 0.3138, 0.6252, 0.4708], ["O", 0.0575, 0.3948, 0.414], ["O", 0.1667, 0.2972, 0.9516], ["O", 0.6686, 0.0908, 0.5217], ["O", 0.429, 0.1841, 0.8555], ["Mg", 0.4053, 0.2803, 0.7011], ["Mg", 0.1782, 0.6307, 0.9583], ["O", 0.8319, 0.6859, 0.1476], ["O", 0.6684, 0.1484, 0.2369], ["O", 0.2958, 0.5246, 0.3061], ["Mg", 0.2649, 0.0273, 0.3287], ["Mg", 0.9, 0.3997, 0.6532], ["Mg", 0.6128, 0.4475, 0.6758], ["Mg", 0.1582, 0.9328, 0.1389], ["O", 0.4846, 0.3409, 0.3143], ["Mg", 0.8878, 0.874, 0.515], ["O", 0.4561, 0.6952, 0.0965], ["O", 0.6725, 0.6078, 0.6315], ["O", 0.6845, 0.8367, 0.002], ["Mg", 0.6536, 0.647, 0.8138], ["O", 0.5944, 0.6145, 0.2897], ["Mg", 0.6352, 0.9425, 0.6129], ["O", 0.3197, 0.2819, 0.5472], ["O", 0.1931, 0.7969, 0.031], ["Mg", 0.6229, 0.4424, 0.2857], ["Mg", 0.0203, 0.6158, 0.4848], ["O", 0.8165, 0.6761, 0.8274], ["Mg", 0.5241, 0.6914, 0.6051], ["Mg", 0.5034, 0.1306, 0.5077], ["Mg", 0.4247, 0.6414, 0.2612], ["O", 0.3937, 0.9264, 0.9028], ["O", 0.1785, 0.5561, 0.5521], ["Mg", 0.105, 0.1654, 0.8613], ["O", 0.1134, 0.5702, 0.8085], ["Hf", 0.0836, 0.8675, 0.906], ["O", 0.97, 0.9987, 0.6152], ["O", 0.446, 0.5331, 0.5544], ["O", 0.9009, 0.1907, 0.3062], ["O", 0.565, 0.042, 0.0185], ["O", 0.6143, 0.8607, 0.238], ["O", 0.1849, 0.1065, 0.7216], ["Mg", 0.7346, 0.4449, 0.9913], ["O", 0.9024, 0.5534, 0.5925], ["O", 0.7197, 0.2622, 0.9761], ["O", 0.9544, 0.2275, 0.0375], ["Mg", 0.8528, 0.2832, 0.8705], ["Mg", 0.155, 0.4076, 0.8082], ["Mg", 0.838, 0.5272, 0.2297], ["O", 0.8732, 0.2548, 0.5506], ["Hf", 0.118, 0.4857, 0.2684], ["O", 0.9015, 0.4388, 0.9283], ["O", 0.859, 0.9474, 0.3624], ["O", 0.4164, 0.0368, 0.6278], ["O", 0.1152, 0.5428, 0.0937], ["Mg", 0.378, 0.8711, 0.519], ["Mg", 0.7631, 0.5715, 0.4896], ["Hf", 0.0109, 0.1671, 0.6215], ["O", 0.5508, 0.8353, 0.5101], ["Mg", 0.6804, 0.987, 0.1401], ["Hf", 0.467, 0.5685, 0.9695], ["Mg", 0.1489, 0.6771, 0.6733], ["Mg", 0.1163, 0.9091, 0.6023], ["O", 0.1187, 0.0315, 0.9818], ["O", 0.7274, 0.4028, 0.1573], ["O", 0.6681, 0.0353, 0.7898], ["Mg", 0.8392, 0.7695, 0.9727], ["Mg", 0.0245, 0.3884, 0.0469], ["Mg", 0.9563, 0.0186, 0.2423], ["O", 0.1803, 0.323, 0.2165], ["Mg", 0.0792, 0.2273, 0.3261], ["O", 0.9542, 0.4045, 0.2069], ["O", 0.8045, 0.7258, 0.431], ["Mg", 0.5004, 0.1843, 0.243], ["Mg", 0.3425, 0.0513, 0.781], ["O", 0.1758, 0.839, 0.7623], ["Hf", 0.5849, 0.9161, 0.8894], ["Mg", 0.6017, 0.1692, 0.9013], ["O", 0.3618, 0.2038, 0.1119], ["O", 0.3196, 0.3968, 0.7858], ["Mg", 0.9294, 0.0659, 0.9805], ["Mg", 0.0237, 0.6962, 0.1344], ["O", 0.0266, 0.7649, 0.5735], ["O", 0.5495, 0.2976, 0.5989], ["Mg", 0.1683, 0.3775, 0.5461], ["Mg", 0.6432, 0.7661, 0.381], ["Mg", 0.3473, 0.3735, 0.2065], ["O", 0.3347, 0.6526, 0.8837], ["O", 0.5422, 0.7847, 0.7776], ["O", 0.6409, 0.5886, 0.9903], ["Mg", 0.829, 0.7004, 0.6589], ["O", 0.1284, 0.0802, 0.235], ["O", 0.0115, 0.8619, 0.1848]]}, "run_times": ["r²SCAN and HSE06 on the channel's crystal in our DFT code (4 atoms): 11 s on 16 vCPUs (Intel Xeon).", "melt, quench and vibrations of the glass with PET-MAD, 6 runs (126 atoms): 3,063 to 3,180 s each on 4 vCPUs (AMD EPYC).", "r²SCAN relaxation of the glass in our DFT code, 6 runs (126 atoms): 109 to 370 s each on 16 vCPUs (AMD EPYC, Intel Xeon).", "levels of the glass in our DFT code, once with HSE06 and twice with dielectric-dependent PBE0, 6 runs (126 atoms): 371 to 721 s each on 16 vCPUs (AMD EPYC).", "melt and quench of the insulator on the channel with PET-MAD, 10 runs (309 atoms): 768 to 3,282 s each on 16 vCPUs (AMD EPYC, Intel Xeon).", "r²SCAN relaxation of the stack in our DFT code, 10 runs (399 atoms): 414 to 1,823 s each on 16 vCPUs (Intel Xeon)."]}